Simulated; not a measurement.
{"formula": "CaPTe3", "space_group": "P2_1/c", "property": "refractive index and optical absorption", "method": {"name": "r²SCAN+rVV10 by independent particles, moved to HSE06's gap, without excitons, local fields, phonons or spin–orbit coupling", "program": "dft", "known_error": "In our tests on 54 crystals with direct gaps over 1.2 eV, it missed the refractive index measured below the gap by 3% on average, while Abbe numbers were about a quarter too high, and absorption near the edge was often only half the measured."}, "notes": ["Local fields, which are strong in a molecule or a molecular ion, would lower the index most along its bonds, and can halve the birefringence. If p, d or f levels of Te form a band edge, spin–orbit coupling mixes them, which can brighten a weak or forbidden transition, though not one that parity forbids, and can shrink the spread between polarisations.", "The onsets share the error of HSE06's gap. In our tests on 150 semiconductors to which it gave 1 to 4 eV, HSE06 missed the measured gap by 0.3 eV on average, and was up to about 1 eV too narrow in ionic ones.", "Coordinates of k are in the reciprocal axes of the conventional cell.", "The remaining notes are on the crystal's structure and ground state.", "The gap in r²SCAN+rVV10 is typically 20 to 30% too narrow, by our tests."], "caution": "Some of these results are doubtful; see the notes after them.", "values": {"refractive_index_at_long_wavelengths": 3.11, "electronic_permittivity": 9.7, "refractive_index_at_589_nm": 4.16, "refractive_index_at_589_nm_by_polarisation": {"at 8° from a": 3.9, "along b": 3.96, "nearly perpendicular to the ab plane": 4.59}, "birefringence_at_long_wavelengths": 0.172, "birefringence_at_589_nm": 0.685, "abbe_number": null, "onset_of_direct_absorption_at_1_per_μm_eV": 1.96, "onset_above_band_gap_eV": 0.19, "onset_of_direct_absorption_at_10_per_μm_eV": 2.09, "direct_absorption_at_589_nm_per_μm": 11, "efficiency_of_an_ideal_solar_cell_0.5_μm_thick_by_direct_absorption_percent": 21.0}, "structure": {"cell": {"a": 7.448, "b": 7.939, "c": 12.485, "beta": 123.72}, "sites": [["Ca", "4e", 0.2136, 0.1081, 0.2524], ["P", "4e", 0.1188, 0.6019, 0.0589], ["Te", "4e", 0.1133, 0.1837, 0.9405], ["Te", "4e", 0.2702, 0.7148, 0.9415], ["Te", "4e", 0.3942, 0.0213, 0.7688]], "relaxed_in": "r²SCAN+rVV10", "starting_structure": "a guess, made by putting other elements into another crystal's structure, and relaxing or resizing it with learned potentials"}, "ground_state": {"method": "r²SCAN+rVV10", "program": "dft", "energy_above_hull_meV_per_atom": 67, "magnetic_order": "none"}, "notes_on_the_results": {"notes": ["Every transition is moved up by 0.42 eV, which makes the least direct gap 1.93 eV, as in HSE06. The band gap in HSE06 is 1.77 eV, and without phonons nothing is absorbed between the two.", "The transition across r²SCAN+rVV10's least direct gap, at a point near k = (0.31, 0.28, −0.71), is weak: its Kane energy 2|p|²/m is 0.23 eV, as a mean over polarisations. The first transition at that point whose mean Kane energy is 1 eV or more lies 0.82 eV higher.", "Some polarisation reaches 1 per μm at 1.94 eV, and at 2.02 eV all of them do, a spread of 0.08 eV. The first polarisation lies along b and the last at 26° from c, 90° apart.", "Up to 9 eV, the mean ε₂, smoothed by 0.1 eV, has a peak of 12 at 3.8 eV.", "Light of 589 nm lies above the direct gap, so the index there is the real part of a complex one, which we haven't tested and which can change fast with the wavelength. The mean index rises by 0.1346 from 656 to 486 nm, for an Abbe number of 23.4, which doesn't count, since the crystal absorbs at or near those wavelengths.", "Sunlight (AM1.5G) offers 20.4 mA/cm² above the band gap of 1.77 eV, of which a film 500 nm thick on a mirror, with no reflection at its front, absorbs 15.6 by direct transitions. With only the radiative loss of a perfect absorber with that gap, a film's efficiency would be 21.0%."]}, "run_times": {"this_property": ["HSE06 single point with band energies (20 atoms, 30 k-points, bands at 10 k-points): 77 s on 32 vCPUs (Intel Xeon).", "r²SCAN+rVV10 single point with independent-particle optics (20 atoms, 36 k-points, 253 bands, k·p interpolation between the k-points): 34 s on 16 vCPUs (AMD EPYC).", "r²SCAN+rVV10 single point with independent-particle optics (20 atoms, 36 k-points, 1 k-point for the optics, 58 empty bands): 19 s on 16 vCPUs (AMD EPYC).", "Together these used 55 vCPU-minutes."]}}